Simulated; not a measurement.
{"formula": "La2Cu2SnSi", "space_group": "P-6m2", "property": "Bader charges", "method": {"name": "r²SCAN, with Bader's analysis of the density", "program": "our DFT code", "known_error": "In our tests on over 100 crystals, our DFT code's and VASP's mean charges of an element differed by 0.01 e in the median, and by about 0.3 e at most, in perchlorates, where our DFT code's match a calculation with all the electrons."}, "notes": ["Sites are numbered by element in the order of the structure's list, and are given only where an element's atoms differ by 0.05 e or more.", "A Bader charge is not an oxidation state: in a salt it's usually smaller, and in an alloy it also counts how the atoms share the space.", "Our own script averages the atoms' charges, and gives any maximum of the density on a bond between two like atoms of a non-metal or metalloid to those atoms.", "Electrons between the atoms, as in an electride, count as an atom's unless the density has a maximum there.", "The values leave out spin–orbit coupling."], "values": {"mean_charges_e": {"La": 1.55, "Cu": -0.48, "Sn": -0.96, "Si": -1.18}, "charges_of_unlike_sites_e": {"Cu1": -0.44, "Cu2": -0.52}, "mean_basin_volumes_Å3": {"La": 23.1, "Cu": 18.8, "Sn": 30.3, "Si": 26.6}}, "structure": {"cell": {"a": 4.394, "c": 8.41}, "sites": [["La", "2g", 0, 0, 0.2377], ["Cu", "1c", "1/3", "2/3", 0], ["Cu", "1f", "2/3", "1/3", 0.5], ["Sn", "1d", "1/3", "2/3", 0.5], ["Si", "1e", "2/3", "1/3", 0]], "relaxed_in": "r²SCAN", "starting_structure": "a calculated one from the Open Quantum Materials Database"}, "ground_state": {"method": "r²SCAN", "program": "our DFT code", "energy_above_hull_meV_per_atom": 30, "magnetic_order": "none"}, "run_times": {"this_property": ["Our DFT code, r²SCAN single point with Bader charges (6 atoms, 726 k-points): 24 s on 4 vCPUs (AMD EPYC)."]}}